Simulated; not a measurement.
{"formula": "BaMg2Sb2", "space_group": "P-3m1", "property": "core-level binding energy in X-ray photoemission", "of": {"line": "Ba 3d5/2"}, "method": {"name": "HSE06 without the valence electrons' spin–orbit coupling, with a core electron taken out of one atom in a supercell of 45 atoms, and the valence electrons relaxed (ΔSCF)", "program": "dft", "known_error": "In our tests without moments, this calculation in HSE06 put 15 measured lines of elements past Ti too low by 0.4 to 2.8 eV, and in our runs it put the 3d lines of Ba and Cs about 5 eV below estimates that add r²SCAN's shift to the metal's measured line, so only differences between one element's crystals should be set against measurements."}, "notes": ["The hole leaves the supercell charged. The DFT code adds 0.21 eV for its periodic images, with the electrons' permittivity of 8.7 to 8.9 that it gives in r²SCAN.", "Counted from the valence band's top, an energy tells as much of that top as of the atom's charge, and a spectrum that is counted from the Fermi level would lie higher.", "If the valence band's top is mainly of the p states of Sb, spin–orbit coupling would raise it, and the energy with it, by tenths of an eV.", "The energies are the calculation's own, with no measured line to set their scale. In the supercell, the DFT code's search for a lower state of the electrons was off. Satellites, vibrations and surfaces are left out.", "The remaining notes are on the crystal's structure and ground state.", "Without spin–orbit coupling, a narrow gap in r²SCAN+rVV10 of a compound of Sb, Te, Hg or Tl can be too wide as well as too narrow.", "With spin–orbit coupling a gap in r²SCAN+rVV10 is usually too narrow, so it needn't be nearer the real one than the gap without."], "caution": "The crystal's structure or ground state is in some doubt; see the notes after the results.", "values": {"binding_energy_from_the_valence_band_top_eV": 775.84, "counted_from": "the valence band's top"}, "structure": {"cell": {"a": 4.773, "c": 8.145}, "sites": [["Ba", "1a", 0, 0, 0], ["Mg", "2d", "1/3", "2/3", 0.3764], ["Sb", "2d", "1/3", "2/3", 0.7316]], "relaxed_in": "r²SCAN+rVV10", "starting_structure": "a measured one from the Crystallography Open Database"}, "ground_state": {"method": "r²SCAN+rVV10", "program": "dft", "energy_above_hull_meV_per_atom": 0, "magnetic_order": "none"}, "notes_on_the_results": {"notes": ["The same calculation in plain r²SCAN gives 778.81 eV. Part of that difference is the core's own, and alike in all of the element's crystals.", "The remaining notes are on the crystal's structure and ground state.", "Learned potentials relaxed some other structures of this formula and put them higher, and DFT didn't calculate them, so one may still be lower."]}, "run_times": {"this_property": ["HSE06 single point (5 atoms, 81 k-points): 8 s on 16 vCPUs (AMD EPYC).", "r²SCAN DFPT permittivity and Born charges with their ground state (5 atoms, 243 k-points, 1,125-point k-mesh for the density and further k-points of its own for the field's response): 19 s on 16 vCPUs (AMD EPYC).", "pydefect, image-charge correction: 1 s on 4 vCPUs (Intel Xeon).", "HSE06 ΔSCF core-level binding energy from a ground state and a spin-polarised core-hole run (45 atoms, 9 k-points): 18 min on 32 vCPUs (AMD EPYC).", "r²SCAN+rVV10 single point (5 atoms, 81 k-points): 5 s on 4 vCPUs (AMD EPYC).", "r²SCAN single point (5 atoms, 81 k-points): 5 s on 4 vCPUs (AMD EPYC).", "r²SCAN ΔSCF core-level binding energy from a ground state and a spin-polarised core-hole run (45 atoms, 9 k-points): 2.5 min on 16 vCPUs (AMD EPYC).", "Together these used 10 vCPU-hours."]}}